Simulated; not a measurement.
{"formula": "NiRh3", "space_group": "P4/mmm", "property": "electric field gradients and quadrupole couplings", "method": {"name": "r²SCAN", "program": "our DFT code", "known_error": "In our tests on 74 crystals, none a known magnet or with a U, 83 quadrupole couplings lay typically 10% from the measured ones, but small ones can be far off, and in four salts with nearly degenerate d orbitals Fe's Mössbauer splittings were mostly 1.6 to 3 times too large."}, "notes": ["The gradients are for atoms at rest. Vzz is the tensor's principal value of largest size. A coupling is the size of eQVzz/h, for the isotope's tabulated quadrupole moment Q (Stone, IAEA, INDC(NDS)-0833, 2021). A site's number counts its element's sites in the structure's order.", "The gradient at Ni is less sure than the known error says. In our repeats of gradients over 0.3 × 10²¹ V/m² that passed our other checks, our DFT code's and VASP's sizes differed by over a quarter at 17 of 48 sites of Ni and 12 of 44 of Ir, against 4% of all others.", "The gradients are those of the magnetic state, whose order, uneven filling of the orbitals or slight distortion can give a site a gradient or an asymmetry that the structure's symmetry forbids. Where it makes a site's atoms differ, the largest is given. An NQR line leaves out the hyperfine field of that order, which would split it."], "caution": "Some of these results are doubtful; see the notes after them.", "structure": {"cell": {"a": 2.667, "c": 7.346}, "sites": [["Ni", "1a", 0, 0, 0], ["Rh", "1b", 0, 0, 0.5], ["Rh", "2h", 0.5, 0.5, 0.2417]], "relaxed_in": "r²SCAN", "starting_structure": "a calculated one from the Alexandria database"}, "values": {"sites": {"Ni": {"Vzz_1e21_V_per_m2": -2.83, "asymmetry": 0.0, "Vzz_axis": "along c", "isotope": "61Ni", "quadrupole_coupling_size_MHz": 11.1, "highest_NQR_line_MHz": 5.54}, "Rh1": {"Vzz_1e21_V_per_m2": -0.58, "asymmetry": 0.0}, "Rh2": {"Vzz_1e21_V_per_m2": 0.75, "asymmetry": 0.0}}}, "ground_state": {"method": "r²SCAN", "program": "our DFT code", "energy_above_hull_meV_per_atom": 32, "magnetic_order": "antiferromagnetic", "kind_of_order_is_decided_in_this_method": false}, "notes_on_the_results": {"notes": ["By Löwdin's projections, Ni's d orbitals hold 8.69 electrons, and dxy + dx²−y² − (dxz + dyz)/2 − dz² is −0.05, with z along the axis of Vzz. These counts move charge from anions to cations, so they compare only between sites with like neighbours, and to about 0.03 electron. A positive imbalance makes Vzz more positive, but uneven p orbitals, which aren't counted, often outweigh it.", "At Rh1 and Rh2, a coarser mesh of k-points may change the gradient by up to a quarter, or by 0.04 × 10²¹ V/m² where it is small.", "The remaining notes are on the crystal's structure and ground state.", "Another structure of this formula, one built by analogy with a form of NiIr₃, in space group I4/mmm, lies 16 meV per atom below the crystal.", "The magnetic order is undecided, since the lowest states are too close to rank with confidence. DFT often gives a metal weak moments that the real one lacks, so this one's may not be real."]}, "run_times": {"this_property": ["Our DFT code, r²SCAN single point with electric field gradients, 2 runs (8 atoms, spin-polarised): 26 s (1,734 k-points) and 62 s (3,600 k-points) on 16 vCPUs (Intel Xeon).", "Our DFT code, r²SCAN single point (8 atoms, 1,944 k-points, spin-polarised): 27 s on 16 vCPUs (Intel Xeon).", "Together these used 31 vCPU-minutes."]}}